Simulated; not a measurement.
{"formula": "Zn3InGa2", "space_group": "C2/m", "property": "orbital make-up of the electronic states", "method": {"name": "r²SCAN, with Löwdin's projections of the states", "program": "our DFT code", "known_error": "In our tests on 61 crystals, our DFT code and VASP agreed within 0.05 eV on a centre and 1 point on a share nine times in ten, but another choice of orbitals often changes a share by 10 to 60% of itself, and typically moves a centre by 0.1 eV, or by 0.3 for an early metal's d and 0.7 for a metal's p."}, "notes": ["Our DFT code projects the states on free atoms' orbitals, made orthogonal by Löwdin's method, and our own script averages over energy, so counts and shares are approximate.", "A shell's centre is the mean energy of the middle 80% of its filled states, over all its element's atoms, and its marks are the means around their 10% and 90% points. Its count includes its share of the bonds, so a formally empty shell has one too.", "In our tests against measurement (in arXiv:1505.05245 and arXiv:2007.11150), r²SCAN put the d states of Zn and Cd 1.6 to 3.2 eV too high.", "Energies are from the Fermi level, and states are counted down to −17 eV. A shell may have gaps between its marks, so its centre is a mean and needn't be a level. Weight in a distant band can pull a mark far out, and the centre too.", "Densities of states are of both spins, and are converged to about 5%, except beside narrow peaks and in dips. Those at the Fermi level are averaged over about 0.1 eV, so beside a steep edge they take in its tail.", "The rest of the states lies in shells that aren't named, such as most elements' outer s, or in no orbital, as between the atoms. Most metals' empty p shells aren't projected on, so their neighbours' counts and shares take in part of that weight.", "These states are calculated without spin–orbit coupling, which would split In 5p."], "values": {"filled_shells": {"Zn 3d": {"electrons_per_atom": 10.0, "centre_eV": -7.74, "lower_mark_eV": -8.1, "upper_mark_eV": -7.4}, "In 5s": {"electrons_per_atom": 1.3, "centre_eV": -4.95, "lower_mark_eV": -9.6, "upper_mark_eV": -0.9}, "In 5p": {"electrons_per_atom": 2.1, "centre_eV": -4.52, "lower_mark_eV": -9.1, "upper_mark_eV": -0.8}, "Ga 4s": {"electrons_per_atom": 1.5, "centre_eV": -6.22, "lower_mark_eV": -9.7, "upper_mark_eV": -1.7}, "Ga 4p": {"electrons_per_atom": 2.8, "centre_eV": -3.46, "lower_mark_eV": -8.0, "upper_mark_eV": -0.6}}, "states_at_the_fermi_level_per_eV_per_atom": 0.32, "mean_states_per_eV_per_atom_in_ranges_from_the_fermi_level": {"−1.5 to 0 eV": 0.33, "−0.3 to 0 eV": 0.32, "0 to 0.3 eV": 0.32, "0 to 1.5 eV": 0.32}, "shares_at_the_fermi_level_percent": {"Ga 4p": 42, "In 5p": 15, "In 5s": 8, "Ga 4s": 8, "Zn 3d": 2, "the rest": 26}, "states_at_the_fermi_level_per_eV_per_atom_of_its_element": {"Zn 3d": 0.01, "In 5s": 0.16, "In 5p": 0.28, "Ga 4s": 0.073, "Ga 4p": 0.4}}, "structure": {"cell": {"a": 14.935, "b": 4.081, "c": 8.193, "beta": 119.17}, "sites": [["Zn", "4i", 0.0194, 0, 0.3665], ["Zn", "4i", 0.3113, 0, 0.0773], ["Zn", "4i", 0.3203, 0, 0.539], ["In", "4i", 0.1435, 0, 0.1573], ["Ga", "4i", 0.1795, 0, 0.6929], ["Ga", "4i", 0.4967, 0, 0.1557]], "relaxed_in": "r²SCAN", "starting_structure": "a calculated one from the Alexandria database"}, "ground_state": {"method": "r²SCAN", "program": "our DFT code", "energy_above_hull_meV_per_atom": 101, "magnetic_order": "none"}, "notes_on_the_results": {"notes": ["Within 1.5 eV of the Fermi level the density of states, per eV and atom and averaged over about 0.1 eV, is highest (0.37) at +1.40 eV. Within 1.5 eV of the Fermi level it is lowest (0.30) at +0.85 eV."]}, "run_times": {"this_property": ["Our DFT code, r²SCAN single point with density of states (12 atoms, 405 k-points, 2,601-point k-mesh for the density of states): 66 s on 16 vCPUs (AMD EPYC)."]}}